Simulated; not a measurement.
{"material": "amorphous Ga₀.₅La₀.₅O₁.₀₉N₀.₂₇ on 4H-SiC", "family": "amorphous insulators on GaN and silicon carbide", "design": {"channel": "4H-SiC", "host": "Ga", "guest": "La", "share": 0.5, "nitrogen": 0.2}, "what": "one periodic stack of amorphous Ga₀.₅La₀.₅O₁.₀₉N₀.₂₇ and 4H-SiC(0001), with two interfaces", "formula": "Ga21La21C120H24N14O54Si120", "method": "Quenched from the melt with the learned potential PET-MAD, and partly relaxed in r²SCAN with the channel's inner planes held. The barriers use this stack's line-up, HSE06 edges for the channel, and dielectric-dependent PBE0 edges for the vibrating glass. The channel is two mirrored halves, whose backs are capped with hydrogen and face each other across a gap.", "check_against_measurements": {"summary": "Barriers for holes were compared with 18 photoemission values from three groups, mostly of simple oxides on GaN. A change of insulator within one group's values was 0.63 eV off, against 1.03 eV for predicting no change, but among the metal oxides alone it was hardly better than predicting no change. Barriers for electrons failed the same check (1.6 eV off, no better than no change), and oxynitrides, the interface's own dipole and the other properties are unchecked.", "properties": {"barrier for holes": {"bar": "missed, with an error in a change of 0.63 eV, where 0.5 was allowed and predicting no change gives 1.03", "least_change_taken_as_resolved": "0.65 eV"}}, "failed": {"barrier for electrons": "an error in a change of 1.63 eV, against a bar of 0.50 and 1.60 for predicting no change"}}, "known_limit": "Against 12 measured cases on GaN and SiC, ten of this method's conduction edges were within about 0.8 eV, as often high as low. MgO's was about 3 eV too low, and that of an oxide of Al and Ti 1.5 eV too high. So a change in the barrier for electrons between insulators was no better than predicting none.", "caveats": ["By our own rule, a cell is partly crystallised if its cations' strongest Bragg peak is over half a perfect crystal's. Glassy ones have 0.15 to 0.4 of it, and some lie between.", "The hybrid's gaps of these glasses can miss those of real films by about 2 eV either way. Silica's is 9.9 eV against a measured 8.9 (Afanas'ev and Stesmans, 2000), and MgO's barriers on GaN are 2.3 eV for holes and 0.1 for electrons, against a measured 1.2 and 2.8 (Supardan and colleagues, 2019)."], "quench_ps": 14.1, "partly_crystallised": false, "strongest_bragg_peak_of_the_cations": 0.18, "barriers_ev": {"electrons": 0.244, "holes": 0.836}, "r2scan_gap_at_one_k_point_ev": 0.098, "largest_force_left_ev_angstrom": 0.185, "structure_from_learned_potential": {"lattice_angstrom": [[9.228, 5.328, 0.0], [-9.228, 5.328, 0.0], [0.0, 0.0, 46.322]], "sites_fractional": [["Si", 0.9985, 0.5009, 0.5946], ["Si", 0.1647, 0.834, 0.5943], ["Si", 0.9998, 0.004, 0.5939], ["Si", 0.1692, 0.3397, 0.5908], ["Si", 0.3345, 0.6702, 0.5929], ["Si", 0.3303, 0.172, 0.5913], ["Si", 0.4982, 0.5019, 0.5905], ["Si", 0.6662, 0.8378, 0.5902], ["Si", 0.4973, 0.0046, 0.5897], ["Si", 0.6682, 0.3381, 0.5892], ["Si", 0.8335, 0.6691, 0.5913], ["Si", 0.8298, 0.1665, 0.5889], ["C", 0.1656, 0.6677, 0.5796], ["C", 0.3296, 0.0022, 0.5786], ["C", 0.1644, 0.1698, 0.578], ["C", 0.3344, 0.5051, 0.5773], ["C", 0.4991, 0.8376, 0.5778], ["C", 0.4998, 0.336, 0.5771], ["C", 0.6663, 0.6698, 0.5781], ["C", 0.8339, 0.0013, 0.5774], ["C", 0.6646, 0.1694, 0.5763], ["C", 0.8355, 0.5035, 0.5778], ["C", 0.0004, 0.8369, 0.5792], ["C", 0.9991, 0.3357, 0.5785], ["Si", 0.166, 0.6667, 0.5384], ["Si", 0.3319, 0.9998, 0.5375], ["Si", 0.1659, 0.1668, 0.5375], ["Si", 0.3333, 0.501, 0.5371], ["Si", 0.4993, 0.8337, 0.5371], ["Si", 0.4996, 0.3336, 0.5368], ["Si", 0.6667, 0.6672, 0.5372], ["Si", 0.8341, 0.9999, 0.537], ["Si", 0.666, 0.1669, 0.5363], ["Si", 0.8346, 0.501, 0.5372], ["Si", 0.0005, 0.8342, 0.5381], ["Si", 0.0003, 0.3345, 0.5375], ["C", 0.1667, 0.5, 0.5238], ["C", 0.3333, 0.8333, 0.5238], ["C", 0.1667, 1.0, 0.5238], ["C", 0.3333, 0.3333, 0.5238], ["C", 0.5, 0.6667, 0.5238], ["C", 0.5, 0.1667, 0.5238], ["C", 0.6667, 0.5, 0.5238], ["C", 0.8333, 0.8333, 0.5238], ["C", 0.6667, 1.0, 0.5238], ["C", 0.8333, 0.3333, 0.5238], ["C", 0.0, 0.6667, 0.5238], ["C", 0.0, 0.1667, 0.5238], ["Si", 0.1667, 0.5, 0.4829], ["Si", 0.3333, 0.8333, 0.4829], ["Si", 0.1667, 1.0, 0.4829], ["Si", 0.3333, 0.3333, 0.4829], ["Si", 0.5, 0.6667, 0.4829], ["Si", 0.5, 0.1667, 0.4829], ["Si", 0.6667, 0.5, 0.4829], ["Si", 0.8333, 0.8333, 0.4829], ["Si", 0.6667, 1.0, 0.4829], ["Si", 0.8333, 0.3333, 0.4829], ["Si", 0.0, 0.6667, 0.4829], ["Si", 0.0, 0.1667, 0.4829], ["C", 0.1667, 0.6667, 0.4693], ["C", 0.3333, 0.0, 0.4693], ["C", 0.1667, 0.1667, 0.4693], ["C", 0.3333, 0.5, 0.4693], ["C", 0.5, 0.8333, 0.4693], ["C", 0.5, 0.3333, 0.4693], ["C", 0.6667, 0.6667, 0.4693], ["C", 0.8333, 0.0, 0.4693], ["C", 0.6667, 0.1667, 0.4693], ["C", 0.8333, 0.5, 0.4693], ["C", 0.0, 0.8333, 0.4693], ["C", 0.0, 0.3333, 0.4693], ["Si", 0.1667, 0.6667, 0.4285], ["Si", 0.3333, 0.0, 0.4285], ["Si", 0.1667, 0.1667, 0.4285], ["Si", 0.3333, 0.5, 0.4285], ["Si", 0.5, 0.8333, 0.4285], ["Si", 0.5, 0.3333, 0.4285], ["Si", 0.6667, 0.6667, 0.4285], ["Si", 0.8333, 0.0, 0.4285], ["Si", 0.6667, 0.1667, 0.4285], ["Si", 0.8333, 0.5, 0.4285], ["Si", 0.0, 0.8333, 0.4285], ["Si", 0.0, 0.3333, 0.4285], ["C", 1.0, 0.5, 0.4151], ["C", 0.1667, 0.8333, 0.4151], ["C", 0.0, 0.0, 0.4151], ["C", 0.1667, 0.3333, 0.4151], ["C", 0.3333, 0.6667, 0.4151], ["C", 0.3333, 0.1667, 0.4151], ["C", 0.5, 0.5, 0.4151], ["C", 0.6667, 0.8333, 0.4151], ["C", 0.5, 1.0, 0.4151], ["C", 0.6667, 0.3333, 0.4151], ["C", 0.8333, 0.6667, 0.4151], ["C", 0.8333, 0.1667, 0.4151], ["Si", 1.0, 0.5, 0.3742], ["Si", 0.1667, 0.8333, 0.3742], ["Si", 0.0, 0.0, 0.3742], ["Si", 0.1667, 0.3333, 0.3742], ["Si", 0.3333, 0.6667, 0.3742], ["Si", 0.3333, 0.1667, 0.3742], ["Si", 0.5, 0.5, 0.3742], ["Si", 0.6667, 0.8333, 0.3742], ["Si", 0.5, 1.0, 0.3742], ["Si", 0.6667, 0.3333, 0.3742], ["Si", 0.8333, 0.6667, 0.3742], ["Si", 0.8333, 0.1667, 0.3742], ["C", 0.1667, 0.6667, 0.3606], ["C", 0.3333, 0.0, 0.3606], ["C", 0.1667, 0.1667, 0.3606], ["C", 0.3333, 0.5, 0.3606], ["C", 0.5, 0.8333, 0.3606], ["C", 0.5, 0.3333, 0.3606], ["C", 0.6667, 0.6667, 0.3606], ["C", 0.8333, 0.0, 0.3606], ["C", 0.6667, 0.1667, 0.3606], ["C", 0.8333, 0.5, 0.3606], ["C", 0.0, 0.8333, 0.3606], ["C", 0.0, 0.3333, 0.3606], ["H", 0.1667, 0.6667, 0.3375], ["H", 0.3333, 0.0, 0.3375], ["H", 0.1667, 0.1667, 0.3375], ["H", 0.3333, 0.5, 0.3375], ["H", 0.5, 0.8333, 0.3375], ["H", 0.5, 0.3333, 0.3375], ["H", 0.6667, 0.6667, 0.3375], ["H", 0.8333, 0.0, 0.3375], ["H", 0.6667, 0.1667, 0.3375], ["H", 0.8333, 0.5, 0.3375], ["H", 0.0, 0.8333, 0.3375], ["H", 0.0, 0.3333, 0.3375], ["Si", 0.001, 0.4975, 0.9997], ["Si", 0.1685, 0.8296, 0.0013], ["Si", 0.0049, 0.0015, 0.0018], ["Si", 0.1683, 0.3355, 0.9991], ["Si", 0.3332, 0.6644, 0.9996], ["Si", 0.3391, 0.169, 0.9987], ["Si", 0.4999, 0.5009, 0.9996], ["Si", 0.6686, 0.8346, 0.9992], ["Si", 0.5019, 0.9965, 0.9978], ["Si", 0.67, 0.3345, 0.999], ["Si", 0.8354, 0.6661, 0.9995], ["Si", 0.8365, 0.1679, 0.9978], ["C", 0.1666, 0.6637, 0.0139], ["C", 0.3353, 0.9999, 0.0132], ["C", 0.1721, 0.1691, 0.0134], ["C", 0.3353, 0.5, 0.0138], ["C", 0.5012, 0.8319, 0.0133], ["C", 0.5027, 0.3348, 0.013], ["C", 0.6688, 0.6669, 0.0129], ["C", 0.8358, 0.0014, 0.013], ["C", 0.669, 0.1665, 0.0124], ["C", 0.8352, 0.5004, 0.0132], ["C", 0.0008, 0.8314, 0.0141], ["C", 0.0, 0.3321, 0.0136], ["Si", 0.1667, 0.6659, 0.0544], ["Si", 0.3341, 0.0004, 0.0539], ["Si", 0.1682, 0.1675, 0.0541], ["Si", 0.3338, 0.5, 0.0541], ["Si", 0.5002, 0.8333, 0.0538], ["Si", 0.5001, 0.3332, 0.0539], ["Si", 0.6668, 0.6666, 0.054], ["Si", 0.8334, 0.0007, 0.054], ["Si", 0.6672, 0.1666, 0.0534], ["Si", 0.8334, 0.4998, 0.054], ["Si", 0.9999, 0.8326, 0.0546], ["Si", 0.9996, 0.3329, 0.054], ["C", 0.1667, 0.5, 0.0678], ["C", 0.3333, 0.8333, 0.0678], ["C", 0.1667, 1.0, 0.0678], ["C", 0.3333, 0.3333, 0.0678], ["C", 0.5, 0.6667, 0.0678], ["C", 0.5, 0.1667, 0.0678], ["C", 0.6667, 0.5, 0.0678], ["C", 0.8333, 0.8333, 0.0678], ["C", 0.6667, 1.0, 0.0678], ["C", 0.8333, 0.3333, 0.0678], ["C", 0.0, 0.6667, 0.0678], ["C", 0.0, 0.1667, 0.0678], ["Si", 0.1667, 0.5, 0.1087], ["Si", 0.3333, 0.8333, 0.1087], ["Si", 0.1667, 1.0, 0.1087], ["Si", 0.3333, 0.3333, 0.1087], ["Si", 0.5, 0.6667, 0.1087], ["Si", 0.5, 0.1667, 0.1087], ["Si", 0.6667, 0.5, 0.1087], ["Si", 0.8333, 0.8333, 0.1087], ["Si", 0.6667, 1.0, 0.1087], ["Si", 0.8333, 0.3333, 0.1087], ["Si", 0.0, 0.6667, 0.1087], ["Si", 0.0, 0.1667, 0.1087], ["C", 0.1667, 0.6667, 0.1223], ["C", 0.3333, 0.0, 0.1223], ["C", 0.1667, 0.1667, 0.1223], ["C", 0.3333, 0.5, 0.1223], ["C", 0.5, 0.8333, 0.1223], ["C", 0.5, 0.3333, 0.1223], ["C", 0.6667, 0.6667, 0.1223], ["C", 0.8333, 0.0, 0.1223], ["C", 0.6667, 0.1667, 0.1223], ["C", 0.8333, 0.5, 0.1223], ["C", 0.0, 0.8333, 0.1223], ["C", 0.0, 0.3333, 0.1223], ["Si", 0.1667, 0.6667, 0.1631], ["Si", 0.3333, 0.0, 0.1631], ["Si", 0.1667, 0.1667, 0.1631], ["Si", 0.3333, 0.5, 0.1631], ["Si", 0.5, 0.8333, 0.1631], ["Si", 0.5, 0.3333, 0.1631], ["Si", 0.6667, 0.6667, 0.1631], ["Si", 0.8333, 0.0, 0.1631], ["Si", 0.6667, 0.1667, 0.1631], ["Si", 0.8333, 0.5, 0.1631], ["Si", 0.0, 0.8333, 0.1631], ["Si", 0.0, 0.3333, 0.1631], ["C", 1.0, 0.5, 0.1765], ["C", 0.1667, 0.8333, 0.1765], ["C", 0.0, 0.0, 0.1765], ["C", 0.1667, 0.3333, 0.1765], ["C", 0.3333, 0.6667, 0.1765], ["C", 0.3333, 0.1667, 0.1765], ["C", 0.5, 0.5, 0.1765], ["C", 0.6667, 0.8333, 0.1765], ["C", 0.5, 1.0, 0.1765], ["C", 0.6667, 0.3333, 0.1765], ["C", 0.8333, 0.6667, 0.1765], ["C", 0.8333, 0.1667, 0.1765], ["Si", 1.0, 0.5, 0.2174], ["Si", 0.1667, 0.8333, 0.2174], ["Si", 0.0, 0.0, 0.2174], ["Si", 0.1667, 0.3333, 0.2174], ["Si", 0.3333, 0.6667, 0.2174], ["Si", 0.3333, 0.1667, 0.2174], ["Si", 0.5, 0.5, 0.2174], ["Si", 0.6667, 0.8333, 0.2174], ["Si", 0.5, 1.0, 0.2174], ["Si", 0.6667, 0.3333, 0.2174], ["Si", 0.8333, 0.6667, 0.2174], ["Si", 0.8333, 0.1667, 0.2174], ["C", 0.1667, 0.6667, 0.231], ["C", 0.3333, 0.0, 0.231], ["C", 0.1667, 0.1667, 0.231], ["C", 0.3333, 0.5, 0.231], ["C", 0.5, 0.8333, 0.231], ["C", 0.5, 0.3333, 0.231], ["C", 0.6667, 0.6667, 0.231], ["C", 0.8333, 0.0, 0.231], ["C", 0.6667, 0.1667, 0.231], ["C", 0.8333, 0.5, 0.231], ["C", 0.0, 0.8333, 0.231], ["C", 0.0, 0.3333, 0.231], ["H", 0.1667, 0.6667, 0.2541], ["H", 0.3333, 0.0, 0.2541], ["H", 0.1667, 0.1667, 0.2541], ["H", 0.3333, 0.5, 0.2541], ["H", 0.5, 0.8333, 0.2541], ["H", 0.5, 0.3333, 0.2541], ["H", 0.6667, 0.6667, 0.2541], ["H", 0.8333, 0.0, 0.2541], ["H", 0.6667, 0.1667, 0.2541], ["H", 0.8333, 0.5, 0.2541], ["H", 0.0, 0.8333, 0.2541], ["H", 0.0, 0.3333, 0.2541], ["La", 0.5734, 0.5841, 0.8756], ["La", 0.8634, 0.9673, 0.9286], ["O", 0.6707, 0.3377, 0.6251], ["O", 0.8222, 0.6557, 0.6264], ["La", 0.8832, 0.2392, 0.8783], ["O", 0.4925, 0.4982, 0.6257], ["O", 0.2873, 0.6654, 0.727], ["O", 0.4697, 0.3253, 0.801], ["Ga", 0.0131, 0.3378, 0.9439], ["La", 0.2031, 0.6692, 0.6649], ["La", 0.888, 0.9079, 0.8146], ["O", 0.0585, 0.2593, 0.8483], ["La", 0.6099, 0.9808, 0.7781], ["Ga", 0.5983, 0.2646, 0.8147], ["Ga", 0.5737, 0.3821, 0.6955], ["O", 0.0183, 0.9967, 0.9667], ["N", 0.6844, 0.3733, 0.8497], ["O", 0.7387, 0.8208, 0.7029], ["La", 0.2435, 0.395, 0.7193], ["O", 0.0737, 0.4574, 0.7642], ["O", 0.4466, 0.4625, 0.682], ["O", 0.6744, 0.8366, 0.9642], ["O", 0.3595, 0.498, 0.7618], ["O", 0.6668, 0.7685, 0.8413], ["Ga", 0.3034, 0.8469, 0.7298], ["O", 0.381, 0.5622, 0.9013], ["O", 0.6024, 0.4388, 0.9122], ["O", 0.4602, 0.0593, 0.8082], ["La", 0.4739, 0.8017, 0.9316], ["N", 0.5043, 0.9947, 0.9614], ["O", 0.7032, 0.722, 0.9145], ["O", 0.7213, 0.987, 0.889], ["Ga", 0.5255, 0.1651, 0.9472], ["O", 0.9923, 0.4575, 0.8392], ["N", 0.1692, 0.3424, 0.963], ["N", 0.6747, 0.0516, 0.6813], ["O", 0.5078, 0.0216, 0.626], ["N", 0.881, 0.1249, 0.7382], ["O", 0.7272, 0.2724, 0.7854], ["Ga", 0.4964, 0.0421, 0.6969], ["La", 0.8775, 0.3968, 0.7334], ["Ga", 0.0196, 0.0777, 0.7541], ["Ga", 0.0229, 0.7524, 0.7728], ["N", 0.2882, 0.8877, 0.6898], ["N", 0.9338, 0.6919, 0.8104], ["O", 0.8507, 0.1725, 0.9621], ["La", 0.0235, 0.6575, 0.9258], ["N", 0.3459, 0.167, 0.9603], ["O", 0.0173, 0.4469, 0.908], ["La", 0.3013, 0.3358, 0.9272], ["La", 0.174, 0.0118, 0.6657], ["O", 0.0562, 0.1415, 0.7928], ["O", 0.2016, 0.168, 0.737], ["Ga", 0.179, 0.9937, 0.9509], ["O", 0.1577, 0.8232, 0.9658], ["O", 0.1677, 0.8369, 0.6295], ["O", 0.6799, 0.7926, 0.7773], ["Ga", 0.3408, 0.8545, 0.82], ["La", 0.9556, 0.2943, 0.8035], ["Ga", 0.8723, 0.5359, 0.8409], ["La", 0.2988, 0.9782, 0.8831], ["O", 0.9828, 0.6782, 0.8691], ["N", 0.3874, 0.7491, 0.7936], ["O", 0.0498, 0.431, 0.6949], ["O", 0.2112, 0.8662, 0.7622], ["N", 0.476, 0.1941, 0.6813], ["La", 0.2463, 0.2346, 0.8347], ["La", 0.9835, 0.2622, 0.6597], ["O", 0.6629, 0.8459, 0.626], ["N", 0.988, 0.4912, 0.6318], ["O", 0.178, 0.2366, 0.6756], ["O", 0.0018, 0.0113, 0.6287], ["O", 0.3463, 0.6789, 0.6277], ["Ga", 0.8319, 0.502, 0.6476], ["O", 0.1152, 0.9802, 0.8433], ["O", 0.9529, 0.8811, 0.7621], ["O", 0.3805, 0.2407, 0.8757], ["Ga", 0.6367, 0.9205, 0.8537], ["N", 0.7585, 0.5253, 0.6821], ["La", 0.4032, 0.1719, 0.7591], ["O", 0.0218, 0.205, 0.9123], ["Ga", 0.7575, 0.9984, 0.7111], ["O", 0.8356, 0.6617, 0.9634], ["O", 0.6665, 0.338, 0.9636], ["O", 0.112, 0.94, 0.9142], ["Ga", 0.2664, 0.6126, 0.7662], ["O", 0.541, 0.1432, 0.9063], ["Ga", 0.5045, 0.1905, 0.6426], ["La", 0.7362, 0.6756, 0.7405], ["O", 0.3258, 0.6628, 0.965], ["O", 0.8085, 0.151, 0.6238], ["Ga", 0.6546, 0.997, 0.6437], ["O", 0.5776, 0.397, 0.7351], ["N", 0.4975, 0.0182, 0.7373], ["O", 0.501, 0.5049, 0.9637], ["O", 0.7566, 0.0548, 0.8254], ["Ga", 0.6666, 0.5799, 0.942], ["La", 0.5002, 0.5893, 0.8017], ["Ga", 0.3325, 0.3477, 0.6484], ["O", 0.1819, 0.3551, 0.6259], ["Ga", 0.5754, 0.3014, 0.8846], ["O", 0.3624, 0.4982, 0.8424], ["Ga", 0.0949, 0.7964, 0.8368], ["La", 0.2167, 0.5755, 0.8693], ["N", 0.3364, 0.1845, 0.6282], ["La", 0.6588, 0.6713, 0.661], ["O", 0.9163, 0.616, 0.7449], ["O", 0.4425, 0.8611, 0.855], ["O", 0.9958, 0.4908, 0.9643], ["O", 0.2538, 0.7626, 0.9039]]}, "structure_after_r2scan": {"lattice_angstrom": [[9.228, 5.328, 0.0], [-9.228, 5.328, 0.0], [0.0, 0.0, 46.322]], "sites_fractional": [["Si", 0.9968, 0.4987, 0.5947], ["Si", 0.1646, 0.833, 0.5941], ["Si", 0.9995, 0.0034, 0.5941], ["Si", 0.1693, 0.3386, 0.5905], ["Si", 0.3353, 0.6689, 0.5926], ["Si", 0.3303, 0.17, 0.5916], ["Si", 0.4978, 0.5001, 0.5902], ["Si", 0.666, 0.8374, 0.5904], ["Si", 0.4972, 0.003, 0.59], ["Si", 0.6663, 0.3358, 0.5895], ["Si", 0.833, 0.6676, 0.5916], ["Si", 0.829, 0.1651, 0.5894], ["C", 0.1652, 0.6663, 0.5799], ["C", 0.3297, 0.0009, 0.5788], ["C", 0.1645, 0.1686, 0.5782], ["C", 0.334, 0.5038, 0.5771], ["C", 0.4991, 0.8367, 0.5779], ["C", 0.4991, 0.3341, 0.5772], ["C", 0.6663, 0.6692, 0.5785], ["C", 0.8337, 0.0007, 0.5777], ["C", 0.6642, 0.1682, 0.5768], ["C", 0.8339, 0.5017, 0.5782], ["C", 0.9998, 0.8357, 0.5796], ["C", 0.9986, 0.3342, 0.5789], ["Si", 0.1659, 0.6662, 0.5384], ["Si", 0.3321, 0.9997, 0.5376], ["Si", 0.166, 0.1665, 0.5375], ["Si", 0.3333, 0.5008, 0.537], ["Si", 0.4994, 0.8337, 0.5372], ["Si", 0.4995, 0.3332, 0.5369], ["Si", 0.6668, 0.6673, 0.5373], ["Si", 0.8341, 0.9998, 0.5372], ["Si", 0.666, 0.1668, 0.5365], ["Si", 0.8342, 0.5006, 0.5374], ["Si", 0.0003, 0.834, 0.5382], ["Si", 0.0001, 0.334, 0.5376], ["C", 0.1667, 0.5, 0.5238], ["C", 0.3333, 0.8333, 0.5238], ["C", 0.1667, 1.0, 0.5238], ["C", 0.3333, 0.3333, 0.5238], ["C", 0.5, 0.6667, 0.5238], ["C", 0.5, 0.1667, 0.5238], ["C", 0.6667, 0.5, 0.5238], ["C", 0.8333, 0.8333, 0.5238], ["C", 0.6667, 1.0, 0.5238], ["C", 0.8333, 0.3333, 0.5238], ["C", 0.0, 0.6667, 0.5238], ["C", 0.0, 0.1667, 0.5238], ["Si", 0.1667, 0.5, 0.4829], ["Si", 0.3333, 0.8333, 0.4829], ["Si", 0.1667, 1.0, 0.4829], ["Si", 0.3333, 0.3333, 0.4829], ["Si", 0.5, 0.6667, 0.4829], ["Si", 0.5, 0.1667, 0.4829], ["Si", 0.6667, 0.5, 0.4829], ["Si", 0.8333, 0.8333, 0.4829], ["Si", 0.6667, 1.0, 0.4829], ["Si", 0.8333, 0.3333, 0.4829], ["Si", 0.0, 0.6667, 0.4829], ["Si", 0.0, 0.1667, 0.4829], ["C", 0.1667, 0.6667, 0.4693], ["C", 0.3333, 0.0, 0.4693], ["C", 0.1667, 0.1667, 0.4693], ["C", 0.3333, 0.5, 0.4693], ["C", 0.5, 0.8333, 0.4693], ["C", 0.5, 0.3333, 0.4693], ["C", 0.6667, 0.6667, 0.4693], ["C", 0.8333, 0.0, 0.4693], ["C", 0.6667, 0.1667, 0.4693], ["C", 0.8333, 0.5, 0.4693], ["C", 0.0, 0.8333, 0.4693], ["C", 0.0, 0.3333, 0.4693], ["Si", 0.1667, 0.6667, 0.4285], ["Si", 0.3333, 0.0, 0.4285], ["Si", 0.1667, 0.1667, 0.4285], ["Si", 0.3333, 0.5, 0.4285], ["Si", 0.5, 0.8333, 0.4285], ["Si", 0.5, 0.3333, 0.4285], ["Si", 0.6667, 0.6667, 0.4285], ["Si", 0.8333, 0.0, 0.4285], ["Si", 0.6667, 0.1667, 0.4285], ["Si", 0.8333, 0.5, 0.4285], ["Si", 0.0, 0.8333, 0.4285], ["Si", 0.0, 0.3333, 0.4285], ["C", 1.0, 0.5, 0.4151], ["C", 0.1667, 0.8333, 0.4151], ["C", 0.0, 0.0, 0.4151], ["C", 0.1667, 0.3333, 0.4151], ["C", 0.3333, 0.6667, 0.4151], ["C", 0.3333, 0.1667, 0.4151], ["C", 0.5, 0.5, 0.4151], ["C", 0.6667, 0.8333, 0.4151], ["C", 0.5, 1.0, 0.4151], ["C", 0.6667, 0.3333, 0.4151], ["C", 0.8333, 0.6667, 0.4151], ["C", 0.8333, 0.1667, 0.4151], ["Si", 1.0, 0.5, 0.3742], ["Si", 0.1667, 0.8333, 0.3742], ["Si", 0.0, 0.0, 0.3742], ["Si", 0.1667, 0.3333, 0.3742], ["Si", 0.3333, 0.6667, 0.3742], ["Si", 0.3333, 0.1667, 0.3742], ["Si", 0.5, 0.5, 0.3742], ["Si", 0.6667, 0.8333, 0.3742], ["Si", 0.5, 1.0, 0.3742], ["Si", 0.6667, 0.3333, 0.3742], ["Si", 0.8333, 0.6667, 0.3742], ["Si", 0.8333, 0.1667, 0.3742], ["C", 0.1667, 0.6667, 0.3606], ["C", 0.3333, 0.0, 0.3606], ["C", 0.1667, 0.1667, 0.3606], ["C", 0.3333, 0.5, 0.3606], ["C", 0.5, 0.8333, 0.3606], ["C", 0.5, 0.3333, 0.3606], ["C", 0.6667, 0.6667, 0.3606], ["C", 0.8333, 0.0, 0.3606], ["C", 0.6667, 0.1667, 0.3606], ["C", 0.8333, 0.5, 0.3606], ["C", 0.0, 0.8333, 0.3606], ["C", 0.0, 0.3333, 0.3606], ["H", 0.1667, 0.6667, 0.3375], ["H", 0.3333, 0.0, 0.3375], ["H", 0.1667, 0.1667, 0.3375], ["H", 0.3333, 0.5, 0.3375], ["H", 0.5, 0.8333, 0.3375], ["H", 0.5, 0.3333, 0.3375], ["H", 0.6667, 0.6667, 0.3375], ["H", 0.8333, 0.0, 0.3375], ["H", 0.6667, 0.1667, 0.3375], ["H", 0.8333, 0.5, 0.3375], ["H", 0.0, 0.8333, 0.3375], ["H", 0.0, 0.3333, 0.3375], ["Si", 0.0003, 0.4956, 0.9994], ["Si", 0.1657, 0.8258, 0.0011], ["Si", 0.0023, 0.9988, 0.0015], ["Si", 0.1674, 0.3352, 0.9994], ["Si", 0.333, 0.6637, 0.9992], ["Si", 0.338, 0.1681, 0.9984], ["Si", 0.5006, 0.5002, 0.999], ["Si", 0.6678, 0.8327, 0.998], ["Si", 0.5026, 0.9978, 0.999], ["Si", 0.6698, 0.3348, 0.9995], ["Si", 0.835, 0.6644, 0.0002], ["Si", 0.8353, 0.1665, 0.9984], ["C", 0.1659, 0.6615, 0.0138], ["C", 0.331, 0.9977, 0.0135], ["C", 0.1701, 0.1658, 0.0135], ["C", 0.3357, 0.4988, 0.0136], ["C", 0.5007, 0.8307, 0.0132], ["C", 0.5016, 0.333, 0.0129], ["C", 0.6675, 0.6658, 0.0129], ["C", 0.8337, 0.9988, 0.0128], ["C", 0.6681, 0.1669, 0.0128], ["C", 0.8345, 0.4981, 0.0136], ["C", 0.9999, 0.8302, 0.0143], ["C", 0.9993, 0.3305, 0.014], ["Si", 0.1665, 0.6656, 0.0543], ["Si", 0.3339, 0.0001, 0.0542], ["Si", 0.1682, 0.1676, 0.0542], ["Si", 0.334, 0.4999, 0.0541], ["Si", 0.5005, 0.8332, 0.0539], ["Si", 0.5001, 0.3333, 0.0539], ["Si", 0.6666, 0.6669, 0.0538], ["Si", 0.8331, 0.9999, 0.0538], ["Si", 0.6673, 0.1671, 0.0538], ["Si", 0.8336, 0.4994, 0.0542], ["Si", 0.9997, 0.8325, 0.0546], ["Si", 0.9999, 0.3331, 0.0541], ["C", 0.1667, 0.5, 0.0678], ["C", 0.3333, 0.8333, 0.0678], ["C", 0.1667, 1.0, 0.0678], ["C", 0.3333, 0.3333, 0.0678], ["C", 0.5, 0.6667, 0.0678], ["C", 0.5, 0.1667, 0.0678], ["C", 0.6667, 0.5, 0.0678], ["C", 0.8333, 0.8333, 0.0678], ["C", 0.6667, 1.0, 0.0678], ["C", 0.8333, 0.3333, 0.0678], ["C", 0.0, 0.6667, 0.0678], ["C", 0.0, 0.1667, 0.0678], ["Si", 0.1667, 0.5, 0.1087], ["Si", 0.3333, 0.8333, 0.1087], ["Si", 0.1667, 1.0, 0.1087], ["Si", 0.3333, 0.3333, 0.1087], ["Si", 0.5, 0.6667, 0.1087], ["Si", 0.5, 0.1667, 0.1087], ["Si", 0.6667, 0.5, 0.1087], ["Si", 0.8333, 0.8333, 0.1087], ["Si", 0.6667, 1.0, 0.1087], ["Si", 0.8333, 0.3333, 0.1087], ["Si", 0.0, 0.6667, 0.1087], ["Si", 0.0, 0.1667, 0.1087], ["C", 0.1667, 0.6667, 0.1223], ["C", 0.3333, 0.0, 0.1223], ["C", 0.1667, 0.1667, 0.1223], ["C", 0.3333, 0.5, 0.1223], ["C", 0.5, 0.8333, 0.1223], ["C", 0.5, 0.3333, 0.1223], ["C", 0.6667, 0.6667, 0.1223], ["C", 0.8333, 0.0, 0.1223], ["C", 0.6667, 0.1667, 0.1223], ["C", 0.8333, 0.5, 0.1223], ["C", 0.0, 0.8333, 0.1223], ["C", 0.0, 0.3333, 0.1223], ["Si", 0.1667, 0.6667, 0.1631], ["Si", 0.3333, 0.0, 0.1631], ["Si", 0.1667, 0.1667, 0.1631], ["Si", 0.3333, 0.5, 0.1631], ["Si", 0.5, 0.8333, 0.1631], ["Si", 0.5, 0.3333, 0.1631], ["Si", 0.6667, 0.6667, 0.1631], ["Si", 0.8333, 0.0, 0.1631], ["Si", 0.6667, 0.1667, 0.1631], ["Si", 0.8333, 0.5, 0.1631], ["Si", 0.0, 0.8333, 0.1631], ["Si", 0.0, 0.3333, 0.1631], ["C", 1.0, 0.5, 0.1765], ["C", 0.1667, 0.8333, 0.1765], ["C", 0.0, 0.0, 0.1765], ["C", 0.1667, 0.3333, 0.1765], ["C", 0.3333, 0.6667, 0.1765], ["C", 0.3333, 0.1667, 0.1765], ["C", 0.5, 0.5, 0.1765], ["C", 0.6667, 0.8333, 0.1765], ["C", 0.5, 1.0, 0.1765], ["C", 0.6667, 0.3333, 0.1765], ["C", 0.8333, 0.6667, 0.1765], ["C", 0.8333, 0.1667, 0.1765], ["Si", 1.0, 0.5, 0.2174], ["Si", 0.1667, 0.8333, 0.2174], ["Si", 0.0, 0.0, 0.2174], ["Si", 0.1667, 0.3333, 0.2174], ["Si", 0.3333, 0.6667, 0.2174], ["Si", 0.3333, 0.1667, 0.2174], ["Si", 0.5, 0.5, 0.2174], ["Si", 0.6667, 0.8333, 0.2174], ["Si", 0.5, 1.0, 0.2174], ["Si", 0.6667, 0.3333, 0.2174], ["Si", 0.8333, 0.6667, 0.2174], ["Si", 0.8333, 0.1667, 0.2174], ["C", 0.1667, 0.6667, 0.231], ["C", 0.3333, 0.0, 0.231], ["C", 0.1667, 0.1667, 0.231], ["C", 0.3333, 0.5, 0.231], ["C", 0.5, 0.8333, 0.231], ["C", 0.5, 0.3333, 0.231], ["C", 0.6667, 0.6667, 0.231], ["C", 0.8333, 0.0, 0.231], ["C", 0.6667, 0.1667, 0.231], ["C", 0.8333, 0.5, 0.231], ["C", 0.0, 0.8333, 0.231], ["C", 0.0, 0.3333, 0.231], ["H", 0.1667, 0.6667, 0.2541], ["H", 0.3333, 0.0, 0.2541], ["H", 0.1667, 0.1667, 0.2541], ["H", 0.3333, 0.5, 0.2541], ["H", 0.5, 0.8333, 0.2541], ["H", 0.5, 0.3333, 0.2541], ["H", 0.6667, 0.6667, 0.2541], ["H", 0.8333, 0.0, 0.2541], ["H", 0.6667, 0.1667, 0.2541], ["H", 0.8333, 0.5, 0.2541], ["H", 0.0, 0.8333, 0.2541], ["H", 0.0, 0.3333, 0.2541], ["La", 0.5826, 0.5711, 0.8762], ["La", 0.8586, 0.9161, 0.9265], ["O", 0.6666, 0.3339, 0.6258], ["O", 0.8232, 0.6528, 0.6271], ["La", 0.8807, 0.2052, 0.8777], ["O", 0.4921, 0.4937, 0.6254], ["O", 0.3192, 0.6481, 0.7305], ["O", 0.464, 0.3017, 0.8001], ["Ga", 0.0009, 0.3164, 0.9433], ["La", 0.1971, 0.6616, 0.6618], ["La", 0.8767, 0.8753, 0.8126], ["O", 0.0798, 0.2639, 0.8517], ["La", 0.6034, 0.9625, 0.7785], ["Ga", 0.5908, 0.2414, 0.8152], ["Ga", 0.5609, 0.3797, 0.6948], ["O", 0.0164, 0.9946, 0.9665], ["N", 0.6686, 0.3547, 0.8506], ["O", 0.7604, 0.8296, 0.6994], ["La", 0.2596, 0.3921, 0.7213], ["O", 0.0435, 0.4612, 0.7655], ["O", 0.4436, 0.4636, 0.6803], ["O", 0.6691, 0.8342, 0.9628], ["O", 0.2808, 0.4369, 0.772], ["O", 0.6573, 0.7422, 0.8401], ["Ga", 0.3053, 0.8184, 0.7295], ["O", 0.3917, 0.5598, 0.9022], ["O", 0.5552, 0.384, 0.9141], ["O", 0.4524, 0.0375, 0.8099], ["La", 0.4622, 0.7993, 0.929], ["N", 0.4959, 0.9975, 0.9626], ["O", 0.7597, 0.6604, 0.9129], ["O", 0.7022, 0.93, 0.891], ["Ga", 0.5187, 0.1656, 0.9454], ["O", 0.9709, 0.4187, 0.8402], ["N", 0.1656, 0.3349, 0.9631], ["N", 0.674, 0.0504, 0.6824], ["O", 0.5059, 0.0183, 0.6268], ["N", 0.8685, 0.1014, 0.7421], ["O", 0.7183, 0.2419, 0.7869], ["Ga", 0.4907, 0.0306, 0.6975], ["La", 0.8719, 0.3729, 0.7304], ["Ga", 0.0133, 0.0533, 0.7546], ["Ga", 0.9975, 0.6966, 0.7724], ["N", 0.2842, 0.8709, 0.6912], ["N", 0.9206, 0.6592, 0.8107], ["O", 0.8399, 0.1706, 0.9632], ["La", 0.0099, 0.6388, 0.9241], ["N", 0.3397, 0.1601, 0.9602], ["O", 0.0067, 0.4183, 0.908], ["La", 0.2951, 0.3249, 0.9246], ["La", 0.1689, 0.0046, 0.665], ["O", 0.0426, 0.1109, 0.7941], ["O", 0.1944, 0.147, 0.7379], ["Ga", 0.1734, 0.9846, 0.9506], ["O", 0.1567, 0.8177, 0.9658], ["O", 0.1674, 0.835, 0.6296], ["O", 0.6729, 0.7709, 0.7761], ["Ga", 0.3382, 0.8356, 0.8211], ["La", 0.9563, 0.2787, 0.8014], ["Ga", 0.8634, 0.5099, 0.8416], ["La", 0.2737, 0.9485, 0.8813], ["O", 0.9926, 0.6567, 0.8682], ["N", 0.384, 0.7252, 0.7968], ["O", 0.0546, 0.4213, 0.6966], ["O", 0.1867, 0.7727, 0.7623], ["N", 0.4708, 0.1859, 0.6829], ["La", 0.2408, 0.2122, 0.8323], ["La", 0.99, 0.2592, 0.6588], ["O", 0.6633, 0.8466, 0.6264], ["N", 0.9846, 0.4864, 0.6324], ["O", 0.1795, 0.2311, 0.6764], ["O", 0.0023, 0.0127, 0.6293], ["O", 0.3493, 0.6755, 0.6276], ["Ga", 0.8246, 0.4935, 0.6476], ["O", 0.1031, 0.952, 0.8424], ["O", 0.9578, 0.8554, 0.7617], ["O", 0.3564, 0.2027, 0.8756], ["Ga", 0.627, 0.8918, 0.8536], ["N", 0.7528, 0.5134, 0.6833], ["La", 0.4046, 0.1687, 0.7568], ["O", 0.0066, 0.1695, 0.9147], ["Ga", 0.7625, 0.996, 0.7107], ["O", 0.8345, 0.6544, 0.9649], ["O", 0.664, 0.3419, 0.9632], ["O", 0.099, 0.9191, 0.9149], ["Ga", 0.2431, 0.6017, 0.7693], ["O", 0.5259, 0.1135, 0.9064], ["Ga", 0.5017, 0.1849, 0.6435], ["La", 0.7328, 0.6718, 0.737], ["O", 0.3307, 0.6593, 0.9648], ["O", 0.8078, 0.1506, 0.6246], ["Ga", 0.6546, 0.9977, 0.6441], ["O", 0.5217, 0.4024, 0.7336], ["N", 0.4869, 0.0011, 0.7385], ["O", 0.5041, 0.4977, 0.9634], ["O", 0.7597, 0.0379, 0.829], ["Ga", 0.667, 0.5237, 0.9434], ["La", 0.4844, 0.5635, 0.8], ["Ga", 0.3312, 0.3434, 0.6476], ["O", 0.1835, 0.3547, 0.626], ["Ga", 0.5526, 0.2678, 0.8835], ["O", 0.3725, 0.4766, 0.8441], ["Ga", 0.0887, 0.7702, 0.834], ["La", 0.2132, 0.5462, 0.8676], ["N", 0.3357, 0.1803, 0.6289], ["La", 0.6567, 0.6689, 0.6587], ["O", 0.8673, 0.5691, 0.7462], ["O", 0.4354, 0.8412, 0.857], ["O", 0.9945, 0.4824, 0.9643], ["O", 0.2423, 0.7411, 0.9048]]}, "definitions": "The barrier for holes is the channel's valence edge less the insulator's, and that for electrons is the insulator's conduction edge less the channel's. By our own rule, the glass's valence edge passes over one filled level for every 20 anions, which in oxides usually puts it 0.2 to 0.7 eV under the highest, and with nitrogen can put it further. Its conduction edge passes over up to as many empty levels that are spread over fewer than ten atoms.", "run_times": ["r²SCAN and HSE06 on the channel's crystal (8 atoms): 8 s on 16 vCPUs (Intel Xeon).", "melt, quench and vibrations of the glass with PET-MAD, 6 runs (104 atoms): 1,537 to 4,148 s each on 4 vCPUs (AMD EPYC).", "r²SCAN relaxation of the glass in the DFT code, 6 runs (104 atoms): 262 to 788 s each on 16 vCPUs (Intel Xeon).", "levels of the glass in the DFT code, once with HSE06 and twice with dielectric-dependent PBE0, 6 runs (104 atoms): 551 to 705 s each on 16 vCPUs (Intel Xeon).", "melt and quench of the insulator on the channel with PET-MAD, 10 runs (278 atoms): 1,069 to 2,446 s each on 16 vCPUs (AMD EPYC).", "r²SCAN relaxation of the stack in the DFT code, 10 runs (374 atoms): 213 to 881 s each on 16 vCPUs (Intel Xeon)."]}